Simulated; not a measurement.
{"formula": "Au2HfAl", "space_group": "Fm-3m", "property": "relaxed structure and ground state", "method": {"name": "r²SCAN", "program": "ABINIT 10.8.3", "in_general": "The crystal is relaxed with density functional theory in ABINIT, a plane-wave PAW code, using r²SCAN, a meta-GGA functional, with spin. DFT starts from a learned potential's guess (PET-MAD or PET-OMat) where that lies near the starting structure, and from the starting structure too where the guess goes far. A few collinear magnetic orders are tried wherever a moment survives, and the relaxation keeps the starting symmetry unless such an order lowers it. All this is at 0 K, for perfectly ordered crystals, without zero-point energy, spin–orbit coupling, a Hubbard U or long-range dispersion forces. ABINIT's PAW files are the JTH set, which was made with PBE."}, "structure": {"cell": {"a": 6.57}, "sites": [["Au", "8c", 0.25, 0.25, 0.25], ["Hf", "4a", 0, 0, 0], ["Al", "4b", 0.5, 0.5, 0.5]], "relaxed_in": "r²SCAN", "starting_structure": "a calculated one from the Materials Project", "before_relaxation": {"space_group": "Fm-3m", "cell": {"a": 6.624}, "sites": [["Au", "8c", 0.25, 0.25, 0.25], ["Hf", "4a", 0, 0, 0], ["Al", "4b", 0.5, 0.5, 0.5]]}}, "values": {"volume_Å3_per_atom": 17.72, "density_g_per_cm3": 14.04, "formation_energy_eV_per_atom": -0.54, "band_gap_eV": 0.0, "magnetic_order": "none"}, "notes_on_the_results": {"notes": ["Relaxed Au₂HfAl: space group Fm-3m, 4 atoms in the primitive cell, 17.72 Å³ per atom, 14.04 g/cm³", "Neighbours: Au has 4 Hf at 2.84 Å, 4 Al at 2.84 Å and 6 Au at 3.28 Å. Hf has 8 Au at 2.84 Å and 6 Al at 3.28 Å. Al has 8 Au at 2.84 Å and 6 Hf at 3.28 Å.", "Formation energy: −0.540 eV per atom, from fcc Au (space group Fm-3m), hcp Hf (space group P6_3/mmc) and fcc Al (space group Fm-3m).", "Magnetism: no moments. No lower state came from starting with parallel spins.", "Band gap (r²SCAN): none, so it is a metal. The density of states at the Fermi level, averaged over about 0.1 eV, is 0.27 per eV per atom."]}, "run_times": {"this_calculation": ["ABINIT, r²SCAN single point, 3 runs (4 atoms, light settings): from 60 s (4×4×4 k-mesh, spin-polarised) to 83 s (7×7×7 k-mesh, spin-polarised) on 16 vCPUs (AMD EPYC), summing to 3.4 min.", "The learned potential PET-OMat, finite-difference Hessian to precondition DFT's relaxation, 2 runs (4 atoms): 12 s each on 4 vCPUs (AMD EPYC).", "ABINIT, r²SCAN relaxation, 2 runs (4 atoms, 2 steps): 63 s (7×7×7 k-mesh) and 87 s (12×12×12 k-mesh) on 16 vCPUs (Intel Xeon).", "ABINIT, r²SCAN single point with band energies (4 atoms, 9×9×9 k-mesh, bands at 72 k-points): 70 s on 16 vCPUs (AMD EPYC).", "Together these used 1.9 vCPU-hours."]}}